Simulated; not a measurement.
{"formula": "Ba2CrWO6", "space_group": "I4/mmm", "property": "lattice thermal conductivity", "of": {"temperature_K": 300}, "method": {"name": "the phonons' Boltzmann equation with three-phonon, four-phonon and isotope scattering but none by spins, and wave-like tunnelling between branches, on forces from r²SCAN+U", "program": "The DFT code, phono3py 4.13 and FourPhonon 1.3, with our own scripts for the force constants", "known_error": "In our test of r²SCAN near 300 K on 44 crystals that are bonded in three dimensions, it lay typically 13% above single crystals' measured values and 50% above polycrystals', and one in ten was off by a factor of 2. None of those was a metal or a magnet, or held hydrogen."}, "notes": ["The crystal is taken as perfectly ordered, and any mixing of its elements on one kind of site, as in a solid solution, would usually lower the conductivity, and greatly if their masses differ widely.", "The conductivity is a mean over directions, for the perfect lattice as it is at 0 K, whether or not that survives to this temperature.", "The force constants were fitted to the forces in 44 randomly displaced supercells, with Born charges found by perturbation theory with PBEsol+U, on the crystal as relaxed in that, with a U of 2.8 eV on Cr and 6.2 eV on W.", "The strongest bonds set the cubic forces' share, which says little of a loosely held atom.", "The carriers' medians are weighted by the heat that each mode carries, and that of the free path needn't be the product of the other two. These medians follow whichever modes still carry the heat, so more scattering can raise them.", "Branches are counted from the lowest at each wavevector.", "The phonons' mesh has 810 wavevectors, and a listed mode's share of the heat is that of all its equivalent wavevectors together. The modes nearest Γ also stand for the longer waves that the mesh misses, so their shares, and those of the lowest frequencies, depend on the mesh.", "Tunnelling between branches is in the conductivity, and is left out of the shares of the heat and of the medians.", "An element's sites are numbered in the order in which the structure lists them.", "The heat capacity and the diffusivity too are the vibrations' alone.", "Wavevectors q are in the reciprocal axes of the conventional cell.", "The values leave out spin–orbit coupling.", "The remaining notes are on the crystal's structure and ground state.", "In our tests on oxides, the gap in r²SCAN with a U missed measured ones by 0.5 eV on average, and was about as often too wide as too narrow.", "r²SCAN+U can choose the wrong magnetic order, or give one to a crystal that really has none."], "caution": "Some of these results are doubtful; see the notes after them.", "values": {"conductivity_W_per_m_K": 4.8, "conductivity_by_axis_W_per_m_K": {"a": 5.6, "b": 5.6, "c": 3.1}, "isotopically_pure_conductivity_W_per_m_K": 4.8, "conductivity_in_100_nm_grains_W_per_m_K": 3.6, "conductivity_by_axis_within_one_100_nm_grain_W_per_m_K": {"a": 4.2, "b": 4.2, "c": 2.4}, "frequency_below_which_heat_is_carried_in_100_nm_grains_cm-1": {"50%": 97, "90%": 335}, "percent_of_heat_by_the_lowest_three_branches_in_100_nm_grains": 46, "lattice_thermal_diffusivity_mm2_per_s": 1.9, "isochoric_heat_capacity_MJ_per_m3_K": 2.44, "heat_carriers": {"median_free_path_nm": 17, "median_speed_km_per_s": 2.8, "median_lifetime_ps": 6.8, "percent_of_heat_capacity_that_carries_half_the_heat": 1.5}, "frequency_below_which_heat_is_carried_cm-1": {"50%": 75, "90%": 309}, "percent_of_heat_by_frequency_cm-1": {"0 to 50": 29, "50 to 100": 34, "100 to 150": 16, "150 to 200": 7, "200 to 250": 2, "250 to 300": 2, "300 to 350": 4, "350 to 400": 3, "over 400": 3}, "percent_of_heat_by_branch": {"1": 15, "2": 18, "3": 24, "4": 3, "5": 1, "6": 5, "7 to 30": 32}, "modes_that_carry_the_most_heat": [{"branch": 3, "at": "q = (1/9, 0, 0)", "equivalent_wavevectors": 4, "frequency_cm-1": 40, "speed_km_per_s": 5.8, "lifetime_ps": 29, "percent_of_heat": 5.5}, {"branch": 3, "at": "q = (1/9, 0, 1/5)", "equivalent_wavevectors": 8, "frequency_cm-1": 52, "speed_km_per_s": 5.2, "lifetime_ps": 14, "percent_of_heat": 4.0}, {"branch": 3, "at": "q = (1/9, 1/9, 0)", "equivalent_wavevectors": 4, "frequency_cm-1": 55, "speed_km_per_s": 5.4, "lifetime_ps": 21, "percent_of_heat": 3.1}, {"branch": 1, "at": "q = (1/9, 0, 0)", "equivalent_wavevectors": 4, "frequency_cm-1": 20, "speed_km_per_s": 3.0, "lifetime_ps": 54, "percent_of_heat": 2.8}, {"branch": 3, "at": "q = (1/9, 1/9, 1/5)", "equivalent_wavevectors": 8, "frequency_cm-1": 64, "speed_km_per_s": 4.9, "lifetime_ps": 12, "percent_of_heat": 2.7}, {"branch": 2, "at": "q = (1/9, 0, 0)", "equivalent_wavevectors": 4, "frequency_cm-1": 23, "speed_km_per_s": 3.3, "lifetime_ps": 37, "percent_of_heat": 2.3}, {"branch": 2, "at": "q = (1/9, 0, 1/5)", "equivalent_wavevectors": 8, "frequency_cm-1": 32, "speed_km_per_s": 3.0, "lifetime_ps": 21, "percent_of_heat": 2.0}, {"branch": 3, "at": "q = (0, 0, 1/5)", "equivalent_wavevectors": 2, "frequency_cm-1": 33, "speed_km_per_s": 4.2, "lifetime_ps": 26, "percent_of_heat": 1.6}], "heat_capacity_weighted_anharmonic_linewidth_percent_of_frequency": 2.1, "cubic_forces_at_classical_thermal_displacements_percent_of_harmonic": 16, "four_phonon_percent_of_heat_carrying_phonons_scattering": 11, "tunnelling_percent_of_conductivity": 5}, "structure": {"cell": {"a": 5.611, "c": 8.773}, "sites": [["Ba", "4d", 0, 0.5, 0.25], ["Cr", "2a", 0, 0, 0], ["W", "2b", 0, 0, 0.5], ["O", "4e", 0, 0, 0.2809], ["O", "8h", 0.2566, 0.2566, 0]], "relaxed_in": "r²SCAN+U (U = 1 eV on Cr and 3 eV on W)", "starting_structure": "a calculated one from the Alexandria database"}, "ground_state": {"method": "r²SCAN+U", "program": "dft", "energy_above_hull_meV_per_atom": 55, "magnetic_order": "antiferromagnetic"}, "notes_on_the_results": {"notes": ["Those differ slightly, which adds to the error of any difference between the runs, and can by itself fail a check.", "The forces are those of the antiferromagnetic state that was calculated, at 0 K. Its spins or orbitals then have less symmetry than the crystal, so the fit averages the force constants over their domains, and misses the harmonic forces by 2.2%. Heat that the spins carry is left out, and so is their scattering of phonons. That scattering would lower the lattice's part, above all where the spins are disordered. In our test at 300 K, MnF₂, MnO and MnTe, and NiO and Fe₂O₃ with a U, came out at 0.7 to 1.4 times their measured conductivities, but Cr₂O₃ at 3.4 times.", "The conductivity would be 13% higher without four-phonon scattering, and 1% lower in the relaxation-time approximation.", "Our own correction for the longest sound waves, which phono3py's mesh samples poorly, gives 11% of the conductivity.", "The grains' walls are taken to scatter every phonon. The conductivity in grains includes 0.26 W/(m K) of tunnelling, which was calculated again with the walls' scattering added to the modes' widths. The values by axis within one grain include tunnelling.", "Tunnelling isn't calculated again for the mean values without four-phonon scattering and with one isotope of each element, but is held at 0.25 W/(m K).", "By the fitted force constants, the lowest optical mode at Γ is 92 cm⁻¹, moving the atoms mostly perpendicular to c, with 100% of its kinetic energy on O (100% on O2); and the lowest mode of the waves that double the cell, at q = (1/2, 0, 1/2), is 68 cm⁻¹, moving the atoms mostly along c, with 68% of its kinetic energy on Ba and 25% on W. A mode can be low because its atoms are heavy, so these shares needn't show which atom is held most loosely.", "A separate calculation of its harmonic spectrum, by frozen waves, found no imaginary mode at its own wavevectors.", "The remaining notes are on the crystal's structure and ground state.", "The lowest calculated mixture of competing phases rests on the fitted energy of W, with which that metal's compounds are usually off by 0.1 eV for each of its atoms, and seldom by over 0.3. Alloys and other metal-rich compounds of W are left out in r²SCAN+U, and one of them might lower the mixture."]}, "run_times": {"this_property": ["Drawing of randomly displaced supercells: 2 s on 4 vCPUs (AMD EPYC).", "r²SCAN+U single point, 47 runs (spin-polarised): from 25 s (60 atoms, 2×2×2 k-mesh) to 2.3 min (100 atoms, 12 k-points) on 16 vCPUs, summing to 44 min.", "r²SCAN+U single point (100 atoms, 6 k-points, spin-polarised): 6.1 min on 16 vCPUs (AMD EPYC).", "PBEsol+U single point, 5 runs (20 atoms, spin-polarised): from 13 s (32 k-points, light settings) to 36 s (150 k-points) on 4 vCPUs (AMD EPYC), summing to 94 s.", "PBEsol+U single point (20 atoms, 256 k-points, spin-polarised): 13 s on 16 vCPUs (AMD EPYC).", "PBEsol+U search for the lowest filling of the orbitals, 2 runs (20 atoms, 8 k-points, spin-polarised, light settings): 7 to 8 s each on 4 vCPUs (AMD EPYC).", "PBEsol+U relaxation, 2 runs (20 atoms, spin-polarised): 10 s (32 k-points, 5 steps) and 10 s (72 k-points, 2 steps) on 16 vCPUs (AMD EPYC).", "PBEsol+U single point with band energies, 3 runs (20 atoms, 150 k-points, spin-polarised): from 13 s (bands at 27 k-points) to 29 s (bands at 96 k-points) on 16 vCPUs (AMD EPYC), summing to 56 s.", "PBEsol+U DFPT permittivity and Born charges with their ground state (20 atoms, 96 k-points, further k-points of its own for the field's response, spin-polarised): 50 s on 16 vCPUs (AMD EPYC).", "phono3py and FourPhonon, phonon Boltzmann transport with three-phonon scattering and randomly sampled four-phonon processes, after a fit of force constants to given forces (10 atoms, 810 three-phonon q-points): 2.9 min on 16 vCPUs (AMD EPYC).", "Together these used 15 vCPU-hours."]}}